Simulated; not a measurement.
{"series": "Ions by the loss of X from Zn(CF3)X, in the gas", "what_changes": "the ligand X", "about": "These values are gathered from the members' own records, and the series may have further members that aren't given here. A pair of members is compared in the methods that have both. The methods disagree on it if two put it in opposite orders, each by more than any stated margin, and it's otherwise too close to tell if one is within that margin. Signs are counted likewise. A percentage is null where the mean size is within the margin. Agreement between methods doesn't show that they're right.", "quantities": [{"quantity": "the threshold at 0 K of dissociative attachment, with the electron on what is lost, in eV", "methods_and_checks": ["A threshold is the least energy that an electron has to bring for the parts at rest, with no barrier or resonance calculated, and a negative one means that the step gives out energy. Single points in PySCF, in a triple-zeta basis with diffuse functions (quadruple zeta for CCSD(T)), on ωB97X-D3(BJ) structures, with a shared spin–orbit shift and, unless the value is vertical, zero-point energy. A member may never have been made. Each ion has the lowest form that any start reached. Other isomers weren't searched for, and may lie lower. Thresholds of attachment aren't checked against measurements."], "members": [{"member": "e⁻ + ZnH(CF3) → Zn(CF3) + H⁻ (X = H)", "ωB97M-V": 2.62, "PBE0-D3(BJ)": 2.6, "r²SCAN-D4": 2.57, "B2GP-PLYP-D3(BJ)": 2.75, "CCSD(T)": 2.68}, {"member": "e⁻ + ZnMe(CF3) → Zn(CF3) + CH3⁻ (X = Me)", "ωB97M-V": 3.14, "PBE0-D3(BJ)": 3.12, "r²SCAN-D4": 3.06, "B2GP-PLYP-D3(BJ)": 3.15, "CCSD(T)": 3.21}, {"member": "e⁻ + ZnEt(CF3) → Zn(CF3) + C2H5⁻ (X = Et)", "ωB97M-V": 3.16, "PBE0-D3(BJ)": 3.14, "r²SCAN-D4": 3.08, "B2GP-PLYP-D3(BJ)": 3.19}, {"member": "e⁻ + Zn(CF3)2 → Zn(CF3) + CF3⁻ (X = CF3, trifluoromethyl)", "ωB97M-V": 1.27, "PBE0-D3(BJ)": 1.35, "r²SCAN-D4": 1.3, "B2GP-PLYP-D3(BJ)": 1.31}], "agreement": {"margin": 0.05, "all methods": {"on_each_member's_sign": {"agree": 4, "disagree": 0}, "on_each_pair's_order": {"agree": 5, "disagree": 0, "too_close_to_tell": 1}}, "PBE0-D3(BJ) against ωB97M-V": {"on_each_member's_sign": {"agree": 4, "disagree": 0}, "on_each_pair's_order": {"agree": 5, "disagree": 0, "too_close_to_tell": 1}, "mean_difference": 0.005, "mean_absolute_difference_as_percent_of_the_mean_size": 1.4, "mean_absolute_difference_in_changes_between_members_as_percent_of_their_mean_size": 4.8}, "r²SCAN-D4 against ωB97M-V": {"on_each_member's_sign": {"agree": 4, "disagree": 0}, "on_each_pair's_order": {"agree": 5, "disagree": 0, "too_close_to_tell": 1}, "mean_difference": -0.045, "mean_absolute_difference_as_percent_of_the_mean_size": 2.4, "mean_absolute_difference_in_changes_between_members_as_percent_of_their_mean_size": 5.8}, "B2GP-PLYP-D3(BJ) against ωB97M-V": {"on_each_member's_sign": {"agree": 4, "disagree": 0}, "on_each_pair's_order": {"agree": 5, "disagree": 0, "too_close_to_tell": 1}, "mean_difference": 0.0525, "mean_absolute_difference_as_percent_of_the_mean_size": 2.1, "mean_absolute_difference_in_changes_between_members_as_percent_of_their_mean_size": 6.0}, "CCSD(T) against ωB97M-V": {"on_each_member's_sign": {"agree": 2, "disagree": 0}, "on_each_pair's_order": {"agree": 1, "disagree": 0}, "mean_difference": 0.065, "mean_absolute_difference_as_percent_of_the_mean_size": 2.3, "mean_absolute_difference_in_changes_between_members_as_percent_of_their_mean_size": 1.9}}}, {"quantity": "the threshold at 0 K of dissociative ionisation, in eV", "methods_and_checks": ["A threshold is the least energy that an electron has to bring for the parts at rest, with no barrier or resonance calculated, and a negative one means that the step gives out energy. Single points in PySCF, in a triple-zeta basis with diffuse functions (quadruple zeta for CCSD(T)), on ωB97X-D3(BJ) structures, with a shared spin–orbit shift and, unless the value is vertical, zero-point energy. A member may never have been made. Each ion has the lowest form that any start reached. Other isomers weren't searched for, and may lie lower. The check that follows covers only the members that are marked as within it. On 16 measured thresholds of dissociative ionisation (of halomethanes, three hydrides and three carbonyls), ωB97M-V is off by a mean of 0.25 eV (2.1%), which passes the limit of 3% that was set beforehand, as do its trends."], "members": [{"member": "e⁻ + ZnH(CF3) → Zn(CF3)⁺ + H + 2 e⁻ (X = H)", "ωB97M-V": 11.58, "PBE0-D3(BJ)": 11.35, "r²SCAN-D4": 11.49, "B2GP-PLYP-D3(BJ)": 11.48, "CCSD(T)": 11.62}, {"member": "e⁻ + ZnMe(CF3) → Zn(CF3)⁺ + CH3 + 2 e⁻ (X = Me)", "ωB97M-V": 11.4, "PBE0-D3(BJ)": 11.21, "r²SCAN-D4": 11.18, "B2GP-PLYP-D3(BJ)": 11.32, "CCSD(T)": 11.48}, {"member": "e⁻ + ZnEt(CF3) → Zn(CF3)⁺ + C2H5 + 2 e⁻ (X = Et)", "ωB97M-V": 11.11, "PBE0-D3(BJ)": 10.92, "r²SCAN-D4": 10.89, "B2GP-PLYP-D3(BJ)": 11.07}, {"member": "e⁻ + Zn(CF3)2 → Zn(CF3)⁺ + CF3 + 2 e⁻ (X = CF3, trifluoromethyl)", "ωB97M-V": 11.31, "PBE0-D3(BJ)": 11.02, "r²SCAN-D4": 11.06, "B2GP-PLYP-D3(BJ)": 11.19}], "agreement": {"margin": 0.05, "all methods": {"on_each_member's_sign": {"agree": 4, "disagree": 0}, "on_each_pair's_order": {"agree": 6, "disagree": 0}}, "PBE0-D3(BJ) against ωB97M-V": {"on_each_member's_sign": {"agree": 4, "disagree": 0}, "on_each_pair's_order": {"agree": 6, "disagree": 0}, "mean_difference": -0.225, "mean_absolute_difference_as_percent_of_the_mean_size": 2.0, "mean_absolute_difference_in_changes_between_members_as_percent_of_their_mean_size": 22.7}, "r²SCAN-D4 against ωB97M-V": {"on_each_member's_sign": {"agree": 4, "disagree": 0}, "on_each_pair's_order": {"agree": 6, "disagree": 0}, "mean_difference": -0.195, "mean_absolute_difference_as_percent_of_the_mean_size": 1.7, "mean_absolute_difference_in_changes_between_members_as_percent_of_their_mean_size": 32.0}, "B2GP-PLYP-D3(BJ) against ωB97M-V": {"on_each_member's_sign": {"agree": 4, "disagree": 0}, "on_each_pair's_order": {"agree": 6, "disagree": 0}, "mean_difference": -0.085, "mean_absolute_difference_as_percent_of_the_mean_size": 0.7, "mean_absolute_difference_in_changes_between_members_as_percent_of_their_mean_size": 17.3}, "CCSD(T) against ωB97M-V": {"on_each_member's_sign": {"agree": 2, "disagree": 0}, "on_each_pair's_order": {"agree": 1, "disagree": 0}, "mean_difference": 0.06, "mean_absolute_difference_as_percent_of_the_mean_size": 0.5, "mean_absolute_difference_in_changes_between_members_as_percent_of_their_mean_size": 22.2}}}, {"quantity": "the threshold at 0 K of dissociative attachment, with the electron on what remains, in eV", "methods_and_checks": ["A threshold is the least energy that an electron has to bring for the parts at rest, with no barrier or resonance calculated, and a negative one means that the step gives out energy. Single points in PySCF, in a triple-zeta basis with diffuse functions (quadruple zeta for CCSD(T)), on ωB97X-D3(BJ) structures, with a shared spin–orbit shift and, unless the value is vertical, zero-point energy. A member may never have been made. Each ion has the lowest form that any start reached. Other isomers weren't searched for, and may lie lower. Thresholds of attachment aren't checked against measurements."], "members": [{"member": "e⁻ + ZnH(CF3) → Zn(CF3)⁻ + H (X = H)", "ωB97M-V": 1.59, "PBE0-D3(BJ)": 1.55, "r²SCAN-D4": 1.63, "B2GP-PLYP-D3(BJ)": 1.52, "CCSD(T)": 1.58}, {"member": "e⁻ + ZnMe(CF3) → Zn(CF3)⁻ + CH3 (X = Me)", "ωB97M-V": 1.4, "PBE0-D3(BJ)": 1.41, "r²SCAN-D4": 1.31, "B2GP-PLYP-D3(BJ)": 1.36, "CCSD(T)": 1.45}, {"member": "e⁻ + ZnEt(CF3) → Zn(CF3)⁻ + C2H5 (X = Et)", "ωB97M-V": 1.12, "PBE0-D3(BJ)": 1.12, "r²SCAN-D4": 1.03, "B2GP-PLYP-D3(BJ)": 1.12}, {"member": "e⁻ + Zn(CF3)2 → Zn(CF3)⁻ + CF3 (X = CF3, trifluoromethyl)", "ωB97M-V": 1.32, "PBE0-D3(BJ)": 1.21, "r²SCAN-D4": 1.19, "B2GP-PLYP-D3(BJ)": 1.23}], "agreement": {"margin": 0.05, "all methods": {"on_each_member's_sign": {"agree": 4, "disagree": 0}, "on_each_pair's_order": {"agree": 6, "disagree": 0}}, "PBE0-D3(BJ) against ωB97M-V": {"on_each_member's_sign": {"agree": 4, "disagree": 0}, "on_each_pair's_order": {"agree": 6, "disagree": 0}, "mean_difference": -0.035, "mean_absolute_difference_as_percent_of_the_mean_size": 2.9, "mean_absolute_difference_in_changes_between_members_as_percent_of_their_mean_size": 26.8}, "r²SCAN-D4 against ωB97M-V": {"on_each_member's_sign": {"agree": 4, "disagree": 0}, "on_each_pair's_order": {"agree": 6, "disagree": 0}, "mean_difference": -0.0675, "mean_absolute_difference_as_percent_of_the_mean_size": 6.4, "mean_absolute_difference_in_changes_between_members_as_percent_of_their_mean_size": 34.2}, "B2GP-PLYP-D3(BJ) against ωB97M-V": {"on_each_member's_sign": {"agree": 4, "disagree": 0}, "on_each_pair's_order": {"agree": 6, "disagree": 0}, "mean_difference": -0.05, "mean_absolute_difference_as_percent_of_the_mean_size": 3.7, "mean_absolute_difference_in_changes_between_members_as_percent_of_their_mean_size": 20.1}, "CCSD(T) against ωB97M-V": {"on_each_member's_sign": {"agree": 2, "disagree": 0}, "on_each_pair's_order": {"agree": 1, "disagree": 0}, "mean_difference": 0.02, "mean_absolute_difference_as_percent_of_the_mean_size": 2.0, "mean_absolute_difference_in_changes_between_members_as_percent_of_their_mean_size": 31.6}}}]}